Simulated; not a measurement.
{"formula": "Cr3N2", "space_group": "C2/m", "property": "plasma frequency and Fermi velocity", "method": {"name": "r²SCAN", "program": "The DFT code and BoltzTraP2 26.3.1", "known_error": "In our tests on 28 metals, its plasma frequencies missed the measured ones by 13% in the median and were mostly too high, most of all in the magnets Fe and FeSn, at 1.7 and 2.6 times the measured."}, "notes": ["BoltzTraP2 interpolated the bands from 1557 irreducible k-points. The sums over the Fermi surface are at 300 K, without spin–orbit coupling. The plasma frequency is Drude's, unscreened. All electrons are taken to have one mean free path λ, which isn't calculated. Correlations that make electrons heavier are left out.", "These are the figures of the magnetic order that is given, and can change much with that order.", "The remaining notes are on the crystal's structure and ground state.", "r²SCAN can give a metal moments that are too large, or that the real one lacks, and can choose the wrong order.", "r²SCAN puts the magnetic metals Cr, Fe and Co too low in energy beside many of their compounds, so this crystal's energy above the hull may be too high."], "structure": {"cell": {"a": 13.647, "b": 2.843, "c": 7.723, "beta": 104.27}, "sites": [["Cr", "2a", 0, 0, 0], ["Cr", "4i", 0.0444, 0, 0.6663], ["Cr", "4i", 0.3046, 0, 0.3922], ["Cr", "4i", 0.3295, 0, 0.065], ["Cr", "4i", 0.367, 0, 0.7256], ["N", "4i", 0.1104, 0, 0.4662], ["N", "4i", 0.1991, 0, 0.1481], ["N", "4i", 0.4793, 0, 0.1705]], "relaxed_in": "r²SCAN", "starting_structure": "a calculated one from the Alexandria database"}, "values": {"plasma_frequency_eV": 1.89, "rms_fermi_velocity_1e5_m_per_s": 1.81, "resistivity_times_mean_free_path_1e-16_ohm_m2": 28.6, "lowest_plasma_frequency_eV": 0.9, "highest_plasma_frequency_eV": 2.8, "resistivity_times_mean_free_path_along_best_axis_1e-16_ohm_m2": 13.3, "resistivity_times_mean_free_path_along_worst_axis_1e-16_ohm_m2": 105}, "ground_state": {"method": "r²SCAN", "program": "dft", "energy_above_hull_meV_per_atom": 265, "magnetic_order": "antiferromagnetic"}, "notes_on_the_results": {"notes": ["The plasma frequency is 2.80 eV along b, 1.43 at 3° from c and 0.90 at 3° from the normal to the bc plane, with a root mean square of 1.89. On their own k-mesh, these sums have 0.40 states per eV and atom at the Fermi level.", "The resistivity times λ is 13.3 × 10⁻¹⁶ Ω m² along b, 49.5 at 6° from c and 105 at 6° from the normal to the bc plane, with a harmonic mean of 28.6.", "The remaining notes are on the crystal's structure and ground state.", "Another structure of this formula, one from the Materials Project in space group I4/mmm, lies 182 meV per atom below the crystal."]}, "run_times": {"this_property": ["r²SCAN single point with band energies, 11 runs (30 atoms, 324 k-points, spin-polarised): from 90 s (bands at 91 k-points) to 4.8 min (bands at 320 k-points) on 16 vCPUs, summing to 25 min.", "BoltzTraP2, band interpolation and Boltzmann transport, 4 runs (30 atoms): from 5 s (24 bands, 91 irreducible k-points) to 18 s (28 bands, 1,557 irreducible k-points) on 4 vCPUs, summing to 38 s.", "Together these used 6.7 vCPU-hours."]}}